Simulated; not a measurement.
{"formula": "K2AuP", "space_group": "Cmcm", "property": "lattice thermal conductivity", "of": {"temperature_K": 300}, "method": {"name": "the phonons' Boltzmann equation with three-phonon, four-phonon and isotope scattering, and wave-like tunnelling between branches, on forces from r²SCAN+rVV10", "program": "The DFT code, phono3py 4.13 and FourPhonon 1.3, with our own scripts for the force constants", "known_error": "In our test of r²SCAN near 300 K on 44 crystals that are bonded in three dimensions, it lay typically 13% above single crystals' measured values and 50% above polycrystals', and one in ten was off by a factor of 2."}, "notes": ["The conductivity is a mean over directions, for the perfect lattice as it is at 0 K, whether or not that survives to this temperature.", "The force constants were fitted to the forces in 140 randomly displaced supercells, with Born charges found by perturbation theory with r²SCAN.", "The strongest bonds set the cubic forces' share, which says little of a loosely held atom.", "The carriers' medians are weighted by the heat that each mode carries, and that of the free path needn't be the product of the other two. These medians follow whichever modes still carry the heat, so more scattering can raise them.", "Branches are counted from the lowest at each wavevector.", "The phonons' mesh has 1,386 wavevectors, and a listed mode's share of the heat is that of all its equivalent wavevectors together. The modes nearest Γ also stand for the longer waves that the mesh misses, so their shares, and those of the lowest frequencies, depend on the mesh.", "Tunnelling between branches is in the conductivity, and is left out of the shares of the heat and of the medians.", "Wavevectors q are in the reciprocal axes of the conventional cell.", "The values leave out spin–orbit coupling.", "The remaining notes are on the crystal's structure and ground state.", "The gap in r²SCAN+rVV10 is typically 20 to 30% too narrow, by our tests."], "values": {"conductivity_W_per_m_K": 1.4, "conductivity_by_axis_W_per_m_K": {"a": 1.6, "b": 1.3, "c": 1.4}, "isotopically_pure_conductivity_W_per_m_K": 1.4, "conductivity_in_100_nm_grains_W_per_m_K": 1.1, "conductivity_by_axis_within_one_100_nm_grain_W_per_m_K": {"a": 1.3, "b": 0.99, "c": 1.2}, "frequency_below_which_heat_is_carried_in_100_nm_grains_cm-1": {"50%": 42, "90%": 136}, "percent_of_heat_by_the_lowest_three_branches_in_100_nm_grains": 57, "lattice_thermal_diffusivity_mm2_per_s": 0.97, "isochoric_heat_capacity_MJ_per_m3_K": 1.46, "heat_carriers": {"median_free_path_nm": 11, "median_speed_km_per_s": 1.5, "median_lifetime_ps": 6.8, "percent_of_heat_capacity_that_carries_half_the_heat": 2.0}, "frequency_below_which_heat_is_carried_cm-1": {"50%": 35, "90%": 125}, "percent_of_heat_by_frequency_cm-1": {"0 to 20": 24, "20 to 40": 34, "40 to 60": 12, "60 to 80": 7, "80 to 100": 7, "100 to 120": 6, "120 to 140": 4, "140 to 160": 4, "over 160": 3}, "percent_of_heat_by_branch": {"1": 20, "2": 24, "3": 21, "4": 3, "5": 1, "6": 3, "7 to 24": 28}, "modes_that_carry_the_most_heat": [{"branch": 3, "at": "q = (0, 1/9, 0)", "equivalent_wavevectors": 2, "frequency_cm-1": 18, "speed_km_per_s": 3.5, "lifetime_ps": 47, "percent_of_heat": 2.2}, {"branch": 2, "at": "q = (1/7, 1/9, 1/11)", "equivalent_wavevectors": 8, "frequency_cm-1": 18, "speed_km_per_s": 2.4, "lifetime_ps": 29, "percent_of_heat": 2.0}, {"branch": 3, "at": "q = (1/7, 0, 0)", "equivalent_wavevectors": 2, "frequency_cm-1": 17, "speed_km_per_s": 3.3, "lifetime_ps": 44, "percent_of_heat": 1.9}, {"branch": 3, "at": "q = (1/7, 1/9, 1/11)", "equivalent_wavevectors": 8, "frequency_cm-1": 27, "speed_km_per_s": 3.0, "lifetime_ps": 16, "percent_of_heat": 1.7}, {"branch": 3, "at": "q = (1/7, 1/9, 0)", "equivalent_wavevectors": 4, "frequency_cm-1": 22, "speed_km_per_s": 2.9, "lifetime_ps": 28, "percent_of_heat": 1.6}, {"branch": 3, "at": "q = (1/7, 0, 1/11)", "equivalent_wavevectors": 4, "frequency_cm-1": 19, "speed_km_per_s": 2.8, "lifetime_ps": 27, "percent_of_heat": 1.4}, {"branch": 2, "at": "q = (1/7, 1/9, 0)", "equivalent_wavevectors": 4, "frequency_cm-1": 15, "speed_km_per_s": 2.1, "lifetime_ps": 48, "percent_of_heat": 1.4}, {"branch": 3, "at": "q = (0, 1/9, 1/11)", "equivalent_wavevectors": 4, "frequency_cm-1": 25, "speed_km_per_s": 3.3, "lifetime_ps": 18, "percent_of_heat": 1.3}], "heat_capacity_weighted_anharmonic_linewidth_percent_of_frequency": 3.6, "cubic_forces_at_classical_thermal_displacements_percent_of_harmonic": 26, "four_phonon_percent_of_heat_carrying_phonons_scattering": 14, "tunnelling_percent_of_conductivity": 8}, "structure": {"cell": {"a": 9.68, "b": 7.396, "c": 6.086}, "sites": [["K", "8g", 0.1716, 0.3541, 0.25], ["Au", "4a", 0, 0, 0], ["P", "4c", 0, 0.7485, 0.25]], "relaxed_in": "r²SCAN+rVV10", "starting_structure": "a measured one from the Crystallography Open Database"}, "ground_state": {"method": "r²SCAN+rVV10", "program": "dft", "energy_above_hull_meV_per_atom": 0, "magnetic_order": "none"}, "notes_on_the_results": {"notes": ["The conductivity would be 18% higher without four-phonon scattering, and 2% lower in the relaxation-time approximation.", "Our own correction for the longest sound waves, which phono3py's mesh samples poorly, gives 9% of the conductivity.", "The grains' walls are taken to scatter every phonon. The conductivity in grains includes 0.12 W/(m K) of tunnelling, which was calculated again with the walls' scattering added to the modes' widths. The values by axis within one grain include tunnelling.", "Tunnelling isn't calculated again for the mean values without four-phonon scattering and with one isotope of each element, but is held at 0.12 W/(m K).", "By the fitted force constants, the lowest optical mode at Γ is 48 cm⁻¹, moving the atoms mostly along a, with 99% of its kinetic energy on Au; and the lowest mode of the waves that double the cell, at the zone-boundary point q = (1, 0, 0), is 33 cm⁻¹, moving the atoms mostly along c, with 83% of its kinetic energy on Au and 14% on P. Under 40 cm⁻¹ the fit can be off by tens of cm⁻¹, and can hide a weak instability. A mode can be low because its atoms are heavy, so these shares needn't show which atom is held most loosely.", "A separate calculation of its harmonic spectrum, by frozen waves, found no imaginary mode at its own wavevectors."]}, "run_times": {"this_property": ["Drawing of randomly displaced supercells: 1 s on 4 vCPUs (Intel Xeon).", "r²SCAN+rVV10 single point, 116 runs: from 8 s (24 atoms, 12 k-points) to 22 s (40 atoms, 16 k-points) on 16 vCPUs (AMD EPYC), summing to 23 min.", "r²SCAN+rVV10 single point, 28 runs: from 15 s (24 atoms, 2×2×2 k-mesh) to 22 s (32 atoms, 6 k-points) on 4 vCPUs (AMD EPYC), summing to 8.3 min.", "r²SCAN DFPT permittivity and Born charges with their ground state (8 atoms, 5×5×5 k-mesh, further k-points of its own for the field's response): 25 s on 16 vCPUs (AMD EPYC).", "phono3py and FourPhonon, phonon Boltzmann transport with three-phonon scattering and randomly sampled four-phonon processes, after a fit of force constants to given forces (8 atoms, 1,386 three-phonon q-points): 4.0 min on 16 vCPUs (Intel Xeon).", "Together these used 7.8 vCPU-hours."]}}